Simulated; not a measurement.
{"formula": "RbSn2Br5", "space_group": "I4/mcm", "property": "relaxed structure and ground state", "method": {"name": "MS2", "program": "VASP 6.6.1", "in_general": "The crystal is relaxed with density functional theory in VASP, a plane-wave PAW code, using MS2, a meta-GGA functional, with spin. DFT starts from a learned potential's guess (PET-MAD or PET-OMat) where that lies near the starting structure, and from the starting structure too where the guess goes far. A few collinear magnetic orders are tried wherever a moment survives, and the relaxation keeps the starting symmetry unless such an order lowers it. All this is at 0 K, for perfectly ordered crystals, without zero-point energy, spin–orbit coupling, a Hubbard U or long-range dispersion forces. VASP gives the energies, forces and stresses, and our own optimiser moves the atoms and the cell, with the stress corrected for the finite cutoff. In our tests, runs on one structure settled in states up to 0.17 eV per atom apart, and volumes were up to 8% too small."}, "structure": {"cell": {"a": 8.359, "c": 15.09}, "sites": [["Rb", "4a", 0, 0, 0.25], ["Sn", "8h", 0.1763, 0.6763, 0], ["Br", "4c", 0, 0, 0], ["Br", "16l", 0.161, 0.661, 0.3686]], "relaxed_in": "MS2", "starting_structure": "a calculated one from the Materials Project", "before_relaxation": {"space_group": "I4/mcm", "cell": {"a": 8.472, "c": 15.096}, "sites": [["Rb", "4a", 0, 0, 0.25], ["Sn", "8h", 0.1815, 0.6815, 0], ["Br", "4c", 0, 0, 0], ["Br", "16l", 0.1631, 0.6631, 0.3672]]}}, "values": {"volume_Å3_per_atom": 32.95, "density_g_per_cm3": 4.55, "formation_energy_eV_per_atom": -1.043, "band_gap_eV": 2.47, "least_direct_gap_eV": 2.69, "magnetic_order": "none"}, "notes_on_the_results": {"notes": ["Relaxed RbSn₂Br₅: space group I4/mcm, 16 atoms in the primitive cell, 32.95 Å³ per atom, 4.55 g/cm³", "Neighbours: Rb has 10 Br (8 at 3.61 and 2 at 3.77 Å). Sn has 8 Br (2 at 2.76, 2 at 3.08 and 4 at 3.45 Å). Br1 has 4 Sn at 3.08 Å and 2 Rb at 3.77 Å. Br2 has 3 Sn (1 at 2.76 and 2 at 3.45 Å) and 2 Rb at 3.61 Å.", "Formation energy: −1.043 eV per atom, from bcc Rb (space group Im-3m), white Sn (space group I4_1/amd; MS2 puts this form 43 meV per atom lower than grey Sn) and solid Br₂ (space group Cmce).", "Magnetism: no moments survive from a start with parallel spins.", "Band gap (MS2): 2.47 eV, indirect, from a point near k = (0.3, 0.3, 1) to the zone-boundary point k = (0, 0, 1). The least direct gap is 2.69 eV, at the zone-boundary point k = (0, 0, 1). Here k is in the reciprocal axes of the conventional cell."]}, "run_times": {"this_calculation": ["VASP, MS2 single point, 2 runs (16 atoms): 8.7 min (36 k-points) and 15 min (16 k-points, spin-polarised, light settings) on 4 vCPUs (AMD EPYC).", "The learned potential PET-OMat, finite-difference Hessian to precondition DFT's relaxation (16 atoms): 9 s on 4 vCPUs (Intel Xeon).", "VASP, MS2 relaxation (16 atoms, 16 k-points, 4 steps): 12 min on 16 vCPUs (AMD EPYC).", "VASP, MS2 single point with band energies (16 atoms, 16 k-points, bands at 64 k-points): 29 min on 16 vCPUs (Intel Xeon).", "Together these used 13 vCPU-hours."]}}